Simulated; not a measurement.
{"formula": "YFeIn4", "space_group": "Cmcm", "property": "altermagnetism and spin splitting", "method": {"name": "r²SCAN", "program": "dft", "known_error": "Its classing of a given order agreed with a second analysis for all 137 antiferromagnets in our tests, so it is as sure as the calculated order and structure."}, "notes": ["The remaining notes are on the crystal's structure and ground state.", "r²SCAN puts the magnetic metals Cr, Fe and Co too low in energy beside many of their compounds, so one that has been made can seem unstable, most of all where that element is among its competing phases.", "r²SCAN can give a metal moments that are too large, or that the real one lacks, and can choose the wrong order."], "structure": {"cell": {"a": 4.347, "b": 16.634, "c": 7.51}, "sites": [["Y", "4c", 0, 0.3718, 0.25], ["Fe", "4c", 0, 0.7285, 0.25], ["In", "4a", 0, 0, 0], ["In", "4c", 0, 0.5687, 0.25], ["In", "8f", 0, 0.1842, 0.0478]], "relaxed_in": "r²SCAN", "starting_structure": "a guess, made by putting other elements into a known structure and scaling its cell"}, "values": {"is_altermagnet": false, "largest_spin_moment_within_a_sphere_μB": 2.52}, "ground_state": {"method": "r²SCAN", "program": "dft", "energy_above_hull_meV_per_atom": 147, "magnetic_order": "antiferromagnetic"}, "notes_on_the_results": {"notes": ["In the calculated order, spins are parallel out to 4.35 Å, and opposed in all of the Fe–Fe pairs at 4.40 Å. The real crystal's pattern can be another.", "It isn't an altermagnet, since a translation takes one spin's atoms to the other's, which makes the two spins' bands the same at every k-point. None of the orders that were searched is one."]}}